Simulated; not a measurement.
{"title": "The resistivity that dilute Cl adds to HfSi", "method": "Plane-wave PAW DFT in our DFT code, at 570 eV with a Fermi–Dirac smearing of 0.1 eV. In a small cell of 64 sites, r²SCAN relaxed each defect from one or more shaken starts with no symmetry, and the lowest end was searched for lower electronic and magnetic states in each functional but LAK, which is run without spin, and only where r²SCAN finds no moment. A moment that gains under 0.01 eV is dropped. That form, and up to two within 0.2 eV of it, were then relaxed with their symmetry held in a large cell of 192 sites at the crystal's own lattice, which chose between them. The resistivity is that of a lone defect in the infinite metal, to all orders in the large cell's self-consistent potential (on 3×3×3 k-points), and is averaged over its equivalent sites and orientations. One at.% is one defect for each 100 of the crystal's atoms. PBEsol, RPBE and LAK take the same structure, scaled to their own volume of the crystal. It's the cold, dilute limit, with no phonons, clusters or Kondo effect, and with no spin–orbit coupling unless that is named.", "our tests": "In our r²SCAN tests on about ten symmetric defects in six good metals, a denser mesh or a smearing of 0.04 eV changed the resistivity by at most 2%, and a cell of half the size by at most 4% (or 5% for one very weak scatterer). On 28 impurities' places, about twice as many fresh starts of the same kinds found nothing lower by more than about 0.01 eV, but other kinds of start often did. The functionals' spread is no bound on the error. Every guest between the sites also had a separate search, which began with it in a host atom's place. That found a lower form for about one in twelve, all in compounds, and their records give that form or tell of it. About half of all the guests between the sites also had a wider search in VASP, which led to a form lower than ours for about 4% of them, so some of the rest probably have one too. Where H, B, C, N, O, F, P, S, Cl or Ar stands for a host atom, it was also searched from farther off that site. That found a lower form or pair at about one site in five, as their records say. Other guests had that search only in a few roomy hosts. About 600 of the searched sites also had a wider search in VASP, which led to a still lower form or pair at about 4% of them, so some of the rest probably have one too.", "lab check": "This method passed its lab check on elemental metals. The main method differed from the measured residual resistivities of 67 solutes and vacancies, in 12 elemental metals, by 30% on average, where our limit for passing is 35%. The 6 vacancies were off by a factor of 1.6 on average (5 too high), and the 12 solutes in cobalt by a factor of 1.6 on average (11 too low). The worst was a magnetic solute, too low by a factor of 4.9 in r²SCAN, but within a quarter in three other functionals. The main method differed from 6 less certain values, among them Ru's only two, by a factor of 2.3 on average. We found no measurement for Rh, Ir or a compound.", "host": {"formula": "HfSi", "structure": "FeB type", "space group": "Pnma (62)", "a, b and c in r²SCAN, Å": [6.869, 3.771, 5.227]}, "defects": [{"defect": "Cl between the sites", "the added resistivity in the dilute limit, in µΩ·cm per at.%, as a mean over directions": {"r²SCAN": 60.7, "PBEsol": 60.7, "RPBE": 62.3, "LAK": 61.4}, "the methods' range, as % of their mean": 3, "that resistivity along each axis, in r²SCAN": {"a": 63.4, "b": 58.6, "c": 60.1}, "that resistivity from the small cell, in r²SCAN": {"relaxed": 58.1, "relaxed, with spin–orbit coupling": 90.3}, "the relaxed defect, in r²SCAN": {"nearest atoms' distances from it, Å (and those of their sites in the perfect crystal)": ["1 Hf at 2.36 (2.10)", "1 Hf at 2.36 (2.12)", "2 Hf at 2.38 (2.16)", "1 Si at 2.66 (2.50)", "2 Si at 2.67 (2.51)", "1 Si at 2.68 (2.51)"], "largest move of a host atom, Å": 0.26, "swelling of the crystal at a fixed number of sites, Å³, from the stress": 22.3, "Bader charge, e": -1.08, "host atoms' median Bader charges, e": {"Hf": 1.38, "Si": -1.37}}, "search": {"starts": 4, "of which ended in this form": 3, "next lowest ends, in r²SCAN": [{"eV higher, in the small cell": 0.99, "nearest atoms": {"Si": 2, "Hf": 4}, "shortest distance, Å": 2.31}]}, "doubts": ["Some of these results are doubtful; see the notes after them."], "notes_on_the_results": {"doubts": ["Defects add very much in this crystal, as they do in semimetals. The value is only the slope at vanishing concentration, with the pure, cold crystal's Fermi level. A whole at.% would shift and blur the bands, and may add far less, as it may at room temperature.", "Spin–orbit coupling, which these values lack, raises the small cell's by 55%."]}}, {"defect": "Cl bound to a vacancy on the Hf site", "the added resistivity in the dilute limit, in µΩ·cm per at.%, as a mean over directions": {"r²SCAN": 85.0, "PBEsol": 80.5, "RPBE": 82.1, "LAK": 84.7}, "the methods' range, as % of their mean": 5, "that resistivity along each axis, in r²SCAN": {"a": 86.5, "b": 77.6, "c": 90.8}, "that resistivity from the small cell, in r²SCAN": {"relaxed": 84.9, "with the host's atoms left on their sites": 87.3, "relaxed, with spin–orbit coupling": 124.0}, "the relaxed defect, in r²SCAN": {"nearest atoms' distances from it, Å (and those of their sites in the perfect crystal)": ["2 Hf at 2.54 (2.52)", "2 Si at 2.55 (2.38)", "1 Si at 2.60 (2.37)", "1 Hf at 2.67 (2.71)", "1 Si at 2.97 (2.88)"], "largest move of a host atom, Å": 0.23, "distance from the site's middle, Å": 1.19, "swelling of the crystal at a fixed number of sites, Å³, from the stress": 8.7, "Bader charge, e": -0.85, "host atoms' median Bader charges, e": {"Hf": 1.38, "Si": -1.38}}, "search": {"starts": 2, "of which ended in this form": 1, "next lowest ends, in r²SCAN": [{"eV higher, in the small cell": 0.56, "nearest atoms": {"Hf": 3, "Si": 4}, "shortest distance, Å": 2.52}]}, "doubts": ["Some of these results are doubtful; see the notes after them."], "notes_on_the_results": {"doubts": ["Defects add very much in this crystal, as they do in semimetals. The value is only the slope at vanishing concentration, with the pure, cold crystal's Fermi level. A whole at.% would shift and blur the bands, and may add far less, as it may at room temperature.", "Spin–orbit coupling, which these values lack, raises the small cell's by 46%."]}}, {"defect": "Cl bound to a vacancy on the Si site", "the added resistivity in the dilute limit, in µΩ·cm per at.%, as a mean over directions": {"r²SCAN": 34.0, "PBEsol": 32.6, "RPBE": 35.7, "LAK": 38.1}, "the methods' range, as % of their mean": 16, "that resistivity along each axis, in r²SCAN": {"a": 36.6, "b": 31.8, "c": 33.6}, "that resistivity from the small cell, in r²SCAN": {"relaxed": 34.6, "with the host's atoms left on their sites": 31.5, "relaxed, with spin–orbit coupling": 51.1}, "the relaxed defect, in r²SCAN": {"nearest atoms' distances from it, Å (and those of their sites in the perfect crystal)": ["1 Hf at 2.34 (2.03)", "2 Hf at 2.62 (2.61)", "2 Hf at 2.64 (2.66)"], "largest move of a host atom, Å": 0.31, "distance from the site's middle, Å": 0.67, "swelling of the crystal at a fixed number of sites, Å³, from the stress": 6.9, "Bader charge, e": -1.0, "host atoms' median Bader charges, e": {"Hf": 1.38, "Si": -1.38}}, "search": {"starts": 2, "of which ended in this form": 2}, "doubts": ["Some of these results are doubtful; see the notes after them."], "notes_on_the_results": {"doubts": ["Defects add very much in this crystal, as they do in semimetals. The value is only the slope at vanishing concentration, with the pure, cold crystal's Fermi level. A whole at.% would shift and blur the bands, and may add far less, as it may at room temperature.", "Spin–orbit coupling, which these values lack, raises the small cell's by 48%."]}}], "where it sits": {"about": "Each place's energy over the lowest one's, in eV, with any host atom that it replaces returned to the crystal. Vibrations are left out, and this doesn't say how much dissolves. The energies depend on the host's chemical potentials, and are given at the two outer bounds, where one of its own point defects costs nothing. A compound that forms a second phase first can stop an eV or more short of either. A functional is left out if those defects lack it, or if in it they would form by themselves. A place that is lowest at both bounds is lowest at any composition, and otherwise these don't settle it.", "at the bound that is rich in Hf": {"between the sites": {"r²SCAN": 5.31, "PBEsol": 5.0, "RPBE": 4.75}, "bound to a vacancy on the Hf site": {"r²SCAN": 6.15, "PBEsol": 6.11, "RPBE": 5.31}, "bound to a vacancy on the Si site": {"r²SCAN": 0.0, "PBEsol": 0.0, "RPBE": 0.0}}, "at the bound that is rich in Si": {"between the sites": {"r²SCAN": 3.09, "PBEsol": 2.68, "RPBE": 2.82}, "bound to a vacancy on the Hf site": {"r²SCAN": 0.0, "PBEsol": 0.0, "RPBE": 0.0}, "bound to a vacancy on the Si site": {"r²SCAN": 1.7, "PBEsol": 1.46, "RPBE": 1.46}}, "halfway between those": {"between the sites": {"r²SCAN": 3.35, "PBEsol": 3.11, "RPBE": 3.05}, "bound to a vacancy on the Hf site": {"r²SCAN": 2.22, "PBEsol": 2.32, "RPBE": 1.93}, "bound to a vacancy on the Si site": {"r²SCAN": 0.0, "PBEsol": 0.0, "RPBE": 0.0}}}, "series": ["The resistivity of Cl between the sites in conductors for wiring (those whose own defects typically add over 60 µΩ·cm per at.%)", "The resistivity of foreign atoms between the sites of HfSi", "The resistivity of Cl in place of an atom in conductors for wiring (those whose own defects typically add over 60 µΩ·cm per at.%)", "The resistivity of foreign atoms on the Hf site of HfSi", "The resistivity of foreign atoms on the Si site of HfSi"], "structures, in r²SCAN": {"crystal": {"primitive vectors, Å": [[0.0, 3.7706, 0.0], [0.0, 0.0, 5.2267], [6.869, 0.0, 0.0]], "atoms, Å": ["Hf 1.2055 0.9426 1.956", "Hf 5.6635 2.828 3.2708", "Hf 2.229 2.828 4.5693", "Hf 4.64 0.9426 0.6574", "Si 0.2951 0.9426 4.4999", "Si 6.5739 2.828 0.7268", "Si 3.1394 2.828 1.8866", "Si 3.7296 0.9426 3.3401"], "supercell, in primitive vectors": [[-3, 2, 0], [3, 2, 0], [0, -2, -2]]}, "Cl between the sites": {"place in the crystal, Å": [2.567, 0.943, 0.332], "nearest atoms, from there": ["Cl 0 0 0", "Hf 2.323 0 0.386", "Hf -1.546 0 1.788", "Hf -0.386 -2.084 -1.075", "Hf -0.386 2.084 -1.075", "Si 1.192 0 -2.381", "Si 0.629 1.975 1.681", "Si 0.629 -1.975 1.681", "Si -2.423 0 -1.138", "Si 1.182 0 3.046", "Si -2.888 -1.894 0.384", "Si -2.888 1.894 0.384", "Hf -1.346 0 -3.603", "Si 0.582 -1.913 -3.717", "Si 0.582 1.913 -3.717", "Hf 3.106 -1.886 -2.279", "Hf 3.106 1.886 -2.279", "Hf 2.09 3.774 0.32", "Hf 2.09 -3.774 0.32", "Hf -1.373 3.774 1.625", "Hf -1.373 -3.774 1.625", "Si 4.081 1.926 0.399", "Si 4.081 -1.926 0.399", "Si 1.199 -3.814 -2.248", "Si 1.199 3.814 -2.248", "Si -2.332 -3.823 -1.067", "Si -2.332 3.823 -1.067"]}, "Cl bound to a vacancy on the Hf site": {"place in the crystal, Å": [1.206, 0.943, 1.956], "nearest atoms, from there": ["Cl -1.171 0 0.186", "Si 1.836 1.834 -0.052", "Si 1.836 -1.834 -0.052", "Si -1.426 -2.007 -1.365", "Si -1.426 2.007 -1.365", "Si 2.482 0 1.388", "Si -0.867 0 -2.77", "Si -0.888 0 2.772", "Hf -2.402 -1.891 1.34", "Hf -2.402 1.891 1.34", "Hf 1.022 1.885 2.646", "Hf 1.022 -1.885 2.646", "Hf 1.018 -1.907 -2.637", "Hf 1.018 1.907 -2.637", "Hf -3.401 0 -1.292", "Hf 3.431 0 -1.3", "Hf 0.009 3.803 -0.021", "Hf 0.009 -3.803 -0.021", "Si 2.518 0 -3.84", "Si -4.377 0 1.405", "Si -0.901 3.764 2.534", "Si -0.901 -3.764 2.534", "Si 2.519 3.75 1.361", "Si 2.519 -3.75 1.361", "Si -1.5 -1.898 4.065", "Si -1.5 1.898 4.065"]}, "Cl bound to a vacancy on the Si site": {"place in the crystal, Å": [0.295, 0.943, 4.5], "nearest atoms, from there": ["Cl 0.203 0 -0.637", "Si -0.606 -1.884 1.494", "Si -0.606 1.884 1.494", "Hf 1.934 1.874 0.06", "Hf 1.934 -1.874 0.06", "Hf -1.505 -1.901 -1.224", "Hf -1.505 1.901 -1.224", "Hf 0.886 0 2.731", "Hf -2.549 0 1.433", "Hf 1.072 0 -2.808", "Si -3.399 0 -1.127", "Si 3.48 0 -1.205", "Si -0.009 3.75 0.02", "Si -0.009 -3.75 0.02", "Si -0.581 -1.881 -3.793", "Si -0.581 1.881 -3.793", "Si 2.827 -1.888 2.613", "Si 2.827 1.888 2.613", "Si 2.887 1.911 -2.637", "Si 2.887 -1.911 -2.637", "Hf 4.31 0 1.366", "Hf -2.522 0 -3.854", "Hf 0.916 3.767 -2.547", "Hf 0.916 -3.767 -2.547", "Hf -1.521 -1.895 4.035", "Hf -1.521 1.895 4.035"]}}, "run_times": ["r²SCAN relaxation of the perfect crystal in our DFT code (8 atoms): 45 s on 8 vCPUs (AMD EPYC).", "r²SCAN relaxations from several starts, without symmetry, in our DFT code, 3 runs (64 to 65 atoms): 773 to 1,617 s each on 16 vCPUs (AMD EPYC, Intel Xeon, Intel Xeon 6975P-C).", "r²SCAN search for lower electronic states in our DFT code, 3 runs (64 to 65 atoms): 1,137 to 1,750 s each on 16 vCPUs (Intel Xeon, Intel Xeon 6975P-C, Intel Xeon Platinum 8488C).", "PBEsol stresses of the perfect crystal, for its volume, in our DFT code (8 atoms): 83 s on 8 vCPUs (AMD EPYC).", "PBEsol search for lower electronic states in our DFT code, 3 runs (64 to 65 atoms): 514 to 743 s each on 16 vCPUs (AMD EPYC 9755, Intel Xeon, Intel Xeon 6975P-C).", "RPBE stresses of the perfect crystal, for its volume, in our DFT code (8 atoms): 84 s on 8 vCPUs (AMD EPYC).", "RPBE search for lower electronic states in our DFT code, 2 runs (64 to 65 atoms): 589 to 592 s each on 16 vCPUs (Intel Xeon, Intel Xeon 6975P-C).", "r²SCAN relaxation in our DFT code, in which at least one calculation stopped for want of memory, 3 runs: 579 to 2,304 s each on 16 vCPUs (AMD EPYC 9755, Intel Xeon).", "r²SCAN relaxation in our DFT code, 3 runs (192 to 193 atoms): 29 to 36 s each on one H100.", "r²SCAN residual resistivity in our DFT code, in which at least one calculation stopped for want of memory, 3 runs: 706 to 1,477 s each on 16 vCPUs (Intel Xeon, Intel Xeon 6975P-C).", "r²SCAN residual resistivity in our DFT code, 3 runs (192 to 193 atoms): 33 to 40 s each on one H100.", "PBEsol residual resistivity in our DFT code, 2 runs (192 to 193 atoms): 847 to 997 s each on 16 vCPUs (Intel Xeon 6975P-C).", "RPBE residual resistivity in our DFT code, in which at least one calculation stopped for want of memory, 3 runs: 663 to 1,123 s each on 16 vCPUs (AMD EPYC 9755, Intel Xeon).", "RPBE residual resistivity in our DFT code, 3 runs (192 to 193 atoms): 27 to 32 s each on one H100.", "LAK stresses of the perfect crystal, for its volume, in our DFT code (8 atoms): 76 s on 8 vCPUs (AMD EPYC).", "LAK residual resistivity in our DFT code, in which at least one calculation stopped for want of memory, 3 runs: 118 to 445 s each on 16 vCPUs (AMD EPYC, Intel Xeon, Intel Xeon 6975P-C).", "LAK residual resistivity in our DFT code, 3 runs (192 to 193 atoms): 35 to 46 s each on one H100.", "r²SCAN residual resistivity in our DFT code, 5 runs (64 to 65 atoms): 236 to 744 s each on 16 vCPUs (AMD EPYC, AMD EPYC 9755, Intel Xeon, Intel Xeon 6975P-C).", "r²SCAN+SOC residual resistivity in our DFT code, in which at least one calculation stopped for want of memory, 3 runs: 99 to 235 s each on 16 vCPUs (AMD EPYC, AMD EPYC 9755, Intel Xeon).", "r²SCAN+SOC residual resistivity in our DFT code, 3 runs (64 to 65 atoms): 53 to 87 s each on one H100.", "r²SCAN single point on the perfect supercell in our DFT code, 2 runs (64 to 192 atoms): 42 to 104 s each on 16 vCPUs (AMD EPYC).", "PBEsol single point on the perfect supercell in our DFT code (192 atoms): 93 s on 16 vCPUs (AMD EPYC).", "RPBE single point on the perfect supercell in our DFT code (192 atoms): 155 s on 16 vCPUs (Intel Xeon).", "r²SCAN stresses of the perfect crystal, for its volume, in our DFT code (8 atoms): 82 s on 8 vCPUs (Intel Xeon).", "RPBE search for lower electronic states in our DFT code, in which at least one calculation stopped for want of memory: 293 s on 16 vCPUs (AMD EPYC).", "RPBE search for lower electronic states in our DFT code (64 atoms): 29 s on one H100.", "PBEsol residual resistivity in our DFT code, in which at least one calculation stopped for want of memory: 434 s on 16 vCPUs (AMD EPYC).", "PBEsol residual resistivity in our DFT code (192 atoms): 32 s on one H100."]}